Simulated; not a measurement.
{"material": "amorphous SiO₂/largely crystalline HfO₂ with an oxide layer of 75% Sn and 25% Ag", "family": "dipole layers between amorphous silica and largely crystalline hafnia", "design": {"dopant": "Sn", "codopant": "Ag", "share": 25}, "added_cations_1e14_per_cm2": {"Ag": 1.81, "Sn": 5.44}, "method": "Learned potentials made this structure. NEP89 quenched the two films, and PET-MAD relaxed them, and then, with every mass set to 25 u, melted the middle of the stack at 5000 K, held it at 3200 K for 4.5 ps, cooled it to 1400 K in 9 ps and then to 100 K, and relaxed it. r²SCAN at 500 eV (PAW, Γ point, dipole correction) then relaxed it for up to 12 steps, towards 0.12 eV/Å. Atoms tagged 0 stayed where the potentials put them, and those tagged 2 moved as one body. The undoped stacks' and crystalline oxides' values were calculated beforehand in the DFT code, with the same PAW files. A threshold shift is the vacuum step of a blank, which is the same stack with a layer of HfO₂, less this stack's.", "check_against_measurements": "This method missed its check: for six elements, differences between mean shifts were 0.32 V off, where 0.25 was allowed and predicting no change gives 0.44. That supports a large change's direction, and not its size. The other quantities are unchecked. No measured shift was compared for Ag. No measured shift was compared for Sn.", "limits": "There is no silicon channel, gate metal or fixed charge, and the layer was put at the interface by hand. The potentials have no explicit long-range electrostatics. PET-MAD's energies favour large dipoles more than r²SCAN's do, so it probably exaggerates differences between layers. The slab's free faces can set its gap. The melt's height is fixed by an assumed volume for each oxide, which the added thickness mostly repeats.", "note": "This is one small glass. Its step scatters from glass to glass by 0.6 to 1.2 V, depending on the layer, so only the mean of many is a prediction. A state's shares are as the DFT code divides it among the atoms, and another division would give other shares.", "zero_of_the_shifts": "The blank only adds HfO₂ to HfO₂, which should shift nothing, yet its vacuum step lies 0.26 ± 0.05 V from that of the stack with no layer, for an unknown cause. So the zero of these shifts is unsure by about that much, and those from the blank were mostly more negative than the measured ones. This layer's mean shift is negative from the blank and positive from the stack with no layer, so the calculation doesn't show which way it moves a threshold.", "threshold_shift_of_all_cells_V": {"mean": -0.268, "standard_error": 0.071, "cells": 116, "mean_from_the_stack_with_no_layer": 0.018}, "r2SCAN": {"vacuum_step_hafnia_less_silica_eV": -1.909, "slab_gap_eV": 0.642, "highest_filled_state_shares": {"Si": 0.01, "O": 0.37, "Hf": 0.01, "Sn": 0.01, "Ag": 0.6}, "lowest_empty_state_shares": {"Si": 0.0, "O": 0.51, "Hf": 0.03, "Sn": 0.43, "Ag": 0.04}, "threshold_shift_V": 0.308, "largest_force_left_eV_per_angstrom": 0.515, "dopants": {"Ag": {"effective_coordination_number": 2.53, "oxygen_bond_angstrom": 2.279, "share_of_its_oxygens_on_Si": 0.2, "share_of_its_oxygens_on_Hf": 0.4}, "Sn": {"effective_coordination_number": 4.65, "oxygen_bond_angstrom": 2.016, "share_of_its_oxygens_on_Si": 0.27, "share_of_its_oxygens_on_Hf": 0.55}}, "Si_O_Si_bridges": 45, "oxygens_on_one_Si": 6, "O_O_bonds": 0}, "structure_from_the_learned_potentials": {"cell_angstrom": [10.5, 10.5, 29.0], "elements": "Si Si Si Si O Si O O O O O O O O Si O Si O O O O Si Si O Si O Si Si O Si O Si O O Si O O Si Si O Si O O O Si O Si O O O O O O O O Si O O O Si O O O O O O Si O O O Si O O O O Hf Hf Hf O O Hf O Hf O Hf O O Hf O O Hf Hf O O Hf Hf O O Hf Hf O O O O Hf O O Hf O Hf O O Hf O O O O O O O Hf O O O O Hf Hf O O O O O Hf Hf O O O O O O O O Hf Hf O Sn Sn Sn O Sn O O Ag O Ag O O O Sn O O O O O Sn", "tags": "101101010100101010011001100100000010100100011100110111110010110101011110122222222111122111122121111111221112212121212212111211212211122212122222111111111111111111111", "positions_angstrom": [[5.905, 0.414, 13.259], [0.029, 0.477, 6.167], [4.238, 1.187, 10.914], [1.403, 1.079, 9.816], [0.359, 4.674, 5.528], [9.462, 2.612, 10.874], [9.82, 3.483, 7.55], [8.917, 1.302, 11.634], [0.684, 6.24, 7.738], [6.93, 10.299, 12.115], [0.181, 1.954, 5.516], [3.672, 9.9, 7.819], [10.029, 7.584, 9.934], [10.15, 7.222, 5.539], [4.439, 3.87, 9.463], [7.643, 7.976, 5.617], [10.31, 6.198, 9.115], [6.54, 6.491, 7.415], [8.519, 3.264, 5.247], [4.889, 0.004, 9.995], [1.085, 7.997, 12.0], [5.299, 6.483, 8.427], [2.772, 0.63, 7.218], [4.607, 0.956, 12.447], [8.348, 10.308, 11.349], [7.267, 3.893, 7.469], [9.726, 9.904, 8.688], [2.094, 5.061, 10.945], [4.418, 3.445, 7.918], [9.18, 8.419, 6.043], [9.658, 9.838, 5.368], [4.358, 3.107, 6.348], [4.987, 6.878, 5.336], [2.139, 1.494, 8.446], [9.318, 4.985, 12.924], [1.559, 10.446, 6.376], [5.483, 9.754, 14.302], [0.732, 6.16, 6.108], [6.57, 6.749, 5.826], [5.181, 7.987, 9.058], [3.713, 6.039, 5.999], [9.44, 8.628, 7.662], [3.912, 6.239, 7.603], [4.885, 2.599, 10.375], [4.178, 9.26, 9.241], [2.947, 6.431, 11.068], [8.556, 4.02, 8.424], [9.779, 0.637, 7.612], [3.593, 8.507, 12.636], [0.914, 2.217, 16.224], [2.232, 6.563, 5.606], [0.371, 2.237, 10.193], [5.361, 5.246, 9.508], [9.222, 9.095, 11.983], [8.407, 3.102, 9.731], [10.046, 7.772, 11.571], [7.074, 5.351, 5.176], [8.817, 5.601, 8.747], [9.697, 3.824, 11.865], [9.993, 3.36, 5.939], [0.674, 5.327, 10.173], [2.606, 1.058, 10.891], [3.708, 4.437, 5.651], [0.588, 10.163, 9.574], [3.584, 1.677, 6.259], [10.338, 4.921, 14.16], [7.146, 3.866, 5.845], [2.927, 4.141, 9.92], [2.899, 8.792, 10.118], [8.458, 10.073, 9.717], [2.63, 7.956, 11.492], [5.812, 2.971, 5.614], [0.217, 7.451, 17.748], [0.781, 6.624, 23.771], [7.784, 6.624, 23.764], [4.284, 0.005, 22.293], [6.033, 2.669, 23.394], [7.783, 0.007, 22.295], [6.033, 4.14, 22.001], [9.536, 6.668, 21.808], [9.532, 2.669, 23.4], [9.2, 2.395, 17.628], [4.28, 9.402, 18.407], [4.176, 2.808, 20.052], [1.976, 7.071, 16.719], [6.035, 6.668, 21.808], [9.534, 4.14, 22.01], [2.533, 6.885, 19.806], [3.303, 3.71, 15.034], [0.709, 8.081, 20.097], [0.843, 9.485, 18.534], [7.784, 5.255, 22.291], [7.779, 3.817, 23.821], [0.932, 5.52, 20.159], [0.784, 5.257, 22.296], [7.624, 4.115, 18.224], [4.235, 5.484, 20.222], [5.995, 8.295, 18.009], [9.778, 6.637, 19.523], [4.289, 4.29, 18.6], [2.568, 0.308, 18.251], [4.396, 8.006, 19.905], [2.53, 1.42, 21.811], [2.532, 9.393, 22.01], [9.436, 1.575, 19.672], [0.645, 2.734, 19.395], [7.764, 2.762, 19.789], [0.781, 0.007, 22.297], [6.035, 1.417, 21.811], [6.221, 6.927, 19.599], [2.53, 6.671, 21.813], [7.8, 5.522, 20.103], [4.283, 5.256, 22.292], [9.509, 10.47, 18.443], [4.285, 6.622, 23.766], [8.094, 7.939, 19.327], [9.532, 9.391, 22.005], [4.284, 3.814, 23.819], [2.728, 3.09, 17.937], [6.034, 9.389, 22.004], [5.918, 1.634, 19.692], [7.639, 0.241, 20.111], [6.02, 5.504, 18.206], [0.783, 1.374, 23.771], [5.806, 2.999, 18.169], [7.552, 9.629, 18.25], [2.533, 2.669, 23.397], [9.238, 1.668, 14.62], [7.782, 9.066, 23.821], [0.78, 9.067, 23.822], [0.808, 0.348, 20.198], [9.527, 4.976, 18.214], [2.476, 1.698, 19.669], [2.532, 7.919, 23.398], [4.284, 9.064, 23.82], [0.784, 3.817, 23.824], [1.198, 5.147, 16.358], [7.784, 1.374, 23.77], [2.528, 6.71, 14.735], [4.282, 1.372, 23.766], [2.533, 4.142, 22.008], [9.533, 1.42, 21.814], [6.034, 7.918, 23.394], [9.532, 7.918, 23.394], [6.414, 1.73, 14.041], [9.802, 0.772, 16.273], [4.216, 8.128, 14.46], [0.514, 3.701, 17.575], [9.355, 6.473, 12.253], [2.978, 1.864, 16.045], [3.015, 5.904, 18.017], [1.966, 4.426, 12.403], [7.155, 8.362, 15.334], [7.845, 4.55, 13.454], [5.224, 4.885, 15.308], [8.158, 9.966, 16.372], [2.509, 8.326, 18.358], [3.564, 8.538, 16.288], [1.808, 4.838, 14.358], [4.281, 0.232, 20.152], [5.734, 6.907, 14.689], [0.667, 9.868, 16.505], [7.324, 4.004, 16.209], [5.864, 0.311, 18.141], [7.797, 2.963, 14.632]]}, "structure_after_r2SCAN": {"cell_angstrom": [10.5, 10.5, 29.0], "elements": "Si Si Si Si O Si O O O O O O O O Si O Si O O O O Si Si O Si O Si Si O Si O Si O O Si O O Si Si O Si O O O Si O Si O O O O O O O O Si O O O Si O O O O O O Si O O O Si O O O O Hf Hf Hf O O Hf O Hf O Hf O O Hf O O Hf Hf O O Hf Hf O O Hf Hf O O O O Hf O O Hf O Hf O O Hf O O O O O O O Hf O O O O Hf Hf O O O O O Hf Hf O O O O O O O O Hf Hf O Sn Sn Sn O Sn O O Ag O Ag O O O Sn O O O O O Sn", "tags": "101101010100101010011001100100000010100100011100110111110010110101011110122222222111122111122121111111221112212121212212111211212211122212122222111111111111111111111", "positions_angstrom": [[5.935, 0.483, 13.223], [0.029, 0.477, 6.167], [4.228, 1.194, 10.903], [1.404, 1.088, 9.813], [0.359, 4.674, 5.528], [9.497, 2.644, 10.864], [9.82, 3.483, 7.55], [8.951, 1.336, 11.631], [0.684, 6.24, 7.738], [6.95, 10.354, 12.095], [0.181, 1.954, 5.516], [3.672, 9.9, 7.819], [10.046, 7.614, 9.92], [10.15, 7.222, 5.539], [4.444, 3.884, 9.45], [7.643, 7.976, 5.617], [10.312, 6.209, 9.108], [6.54, 6.491, 7.415], [8.519, 3.264, 5.247], [4.872, -0.01, 10.015], [1.103, 8.063, 12.011], [5.299, 6.483, 8.427], [2.772, 0.63, 7.218], [4.617, 1.004, 12.445], [8.371, 10.351, 11.331], [7.267, 3.893, 7.469], [9.726, 9.904, 8.688], [2.115, 5.081, 10.948], [4.418, 3.445, 7.918], [9.18, 8.419, 6.043], [9.658, 9.838, 5.368], [4.358, 3.107, 6.348], [4.987, 6.878, 5.336], [2.139, 1.494, 8.446], [9.365, 5.046, 12.875], [1.559, 10.446, 6.376], [5.544, 9.851, 14.307], [0.732, 6.16, 6.108], [6.57, 6.749, 5.826], [5.179, 7.986, 9.067], [3.713, 6.039, 5.999], [9.44, 8.628, 7.662], [3.912, 6.239, 7.603], [4.861, 2.607, 10.37], [4.172, 9.253, 9.232], [2.963, 6.438, 11.192], [8.556, 4.02, 8.424], [9.779, 0.637, 7.612], [3.617, 8.605, 12.612], [0.935, 2.49, 16.122], [2.232, 6.563, 5.606], [0.398, 2.275, 10.182], [5.374, 5.248, 9.512], [9.243, 9.143, 11.984], [8.415, 3.127, 9.753], [10.076, 7.831, 11.545], [7.074, 5.351, 5.176], [8.817, 5.601, 8.747], [9.761, 3.844, 11.874], [9.993, 3.36, 5.939], [0.688, 5.377, 10.205], [2.598, 1.052, 10.902], [3.708, 4.437, 5.651], [0.571, 10.181, 9.599], [3.584, 1.677, 6.259], [10.372, 4.979, 14.14], [7.146, 3.866, 5.845], [2.932, 4.194, 9.898], [2.886, 8.766, 10.092], [8.452, 10.092, 9.712], [2.646, 7.99, 11.496], [5.812, 2.971, 5.614], [0.379, 7.625, 17.563], [0.957, 6.772, 23.618], [7.96, 6.771, 23.611], [4.46, 0.152, 22.141], [6.209, 2.817, 23.241], [7.959, 0.154, 22.142], [6.209, 4.288, 21.848], [9.711, 6.816, 21.656], [9.708, 2.817, 23.248], [9.322, 2.595, 17.537], [4.517, 9.504, 18.122], [4.331, 3.005, 19.936], [2.164, 7.207, 16.581], [6.21, 6.815, 21.656], [9.71, 4.288, 21.857], [2.672, 7.148, 19.686], [3.372, 3.467, 14.895], [0.811, 8.207, 19.967], [0.849, 9.543, 18.384], [7.96, 5.402, 22.138], [7.955, 3.965, 23.668], [1.11, 5.669, 19.949], [0.96, 5.404, 22.144], [7.712, 4.244, 18.014], [4.434, 5.698, 20.085], [6.197, 8.41, 17.829], [9.875, 6.756, 19.445], [4.451, 4.515, 18.499], [3.152, 0.779, 17.692], [4.572, 8.193, 19.702], [2.706, 1.568, 21.659], [2.708, 9.54, 21.857], [9.516, 1.773, 19.557], [0.796, 2.848, 19.306], [7.869, 2.935, 19.635], [0.957, 0.155, 22.144], [6.211, 1.565, 21.658], [6.38, 7.078, 19.476], [2.705, 6.819, 21.66], [7.964, 5.707, 19.986], [4.459, 5.403, 22.14], [9.633, 10.676, 18.327], [4.461, 6.769, 23.614], [8.277, 8.112, 19.202], [9.708, 9.539, 21.852], [4.46, 3.962, 23.667], [2.812, 3.362, 17.859], [6.21, 9.537, 21.852], [6.054, 1.778, 19.54], [7.797, 0.406, 19.966], [6.163, 5.66, 18.074], [0.958, 1.522, 23.619], [5.891, 3.141, 18.018], [7.726, 9.762, 18.104], [2.709, 2.816, 23.244], [9.343, 1.805, 14.504], [7.958, 9.213, 23.669], [0.956, 9.214, 23.669], [1.171, 0.419, 19.944], [9.595, 5.183, 18.07], [2.708, 1.844, 19.566], [2.708, 8.067, 23.245], [4.46, 9.212, 23.668], [0.959, 3.965, 23.671], [1.387, 5.244, 16.282], [7.959, 1.522, 23.618], [2.721, 6.658, 14.652], [4.458, 1.52, 23.613], [2.709, 4.289, 21.855], [9.708, 1.568, 21.662], [6.209, 8.065, 23.241], [9.708, 8.066, 23.242], [6.44, 1.805, 14.014], [9.883, 0.956, 16.168], [4.434, 8.152, 14.327], [0.594, 3.941, 17.585], [9.397, 6.534, 12.239], [2.846, 2.11, 16.232], [3.184, 6.153, 17.924], [2.027, 4.353, 12.395], [7.48, 8.318, 15.103], [7.862, 4.636, 13.339], [5.229, 4.889, 14.985], [8.389, 10.035, 16.241], [2.634, 8.671, 18.247], [3.743, 8.591, 16.161], [1.842, 4.851, 14.294], [4.347, 0.407, 19.929], [5.894, 6.9, 14.527], [0.93, 10.255, 16.421], [7.441, 4.067, 16.061], [6.066, 0.447, 17.992], [7.853, 3.037, 14.47]]}, "run_times": ["melt and quench of 2 cells with the learned potential PET-MAD, 64 runs (165 atoms): 2,189 to 5,012 s each on 4 vCPUs (AMD EPYC, Intel Xeon).", "r²SCAN relaxation, 127 runs (165 atoms): 136 to 1,533 s each on 16 vCPUs (AMD EPYC, Intel Xeon).", "HSE06 single point, 4 runs (165 atoms): 758 to 1,166 s each on 16 vCPUs (Intel Xeon)."]}